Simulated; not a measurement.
{"formula": "Sr2NiAs3", "space_group": "Fmmm", "property": "plasma frequency and Fermi velocity", "method": {"name": "r²SCAN", "program": "The DFT code and BoltzTraP2 26.3.1", "known_error": "In our tests on 28 metals, its plasma frequencies missed the measured ones by 13% in the median and were mostly too high, most of all in the magnets Fe and FeSn, at 1.7 and 2.6 times the measured."}, "notes": ["BoltzTraP2 interpolated the bands from 320 irreducible k-points. The sums over the Fermi surface are at 300 K, without spin–orbit coupling. The plasma frequency is Drude's, unscreened. All electrons are taken to have one mean free path λ, which isn't calculated. Correlations that make electrons heavier are left out."], "values": {"plasma_frequency_eV": 2.74, "rms_fermi_velocity_1e5_m_per_s": 3.84, "resistivity_times_mean_free_path_1e-16_ohm_m2": 28.3, "lowest_plasma_frequency_eV": 1.19, "highest_plasma_frequency_eV": 4.13, "resistivity_times_mean_free_path_along_best_axis_1e-16_ohm_m2": 13.8, "resistivity_times_mean_free_path_along_worst_axis_1e-16_ohm_m2": 110}, "structure": {"cell": {"a": 8.849, "b": 9.21, "c": 14.075}, "sites": [["Sr", "8f", 0.25, 0.25, 0.25], ["Sr", "8g", 0.2328, 0, 0], ["Ni", "8i", 0, 0, 0.3271], ["As", "8i", 0, 0, 0.1665], ["As", "16m", 0, 0.2091, 0.4129]], "relaxed_in": "r²SCAN", "starting_structure": "a calculated one from the Alexandria database"}, "ground_state": {"method": "r²SCAN", "program": "dft", "energy_above_hull_meV_per_atom": 108, "magnetic_order": "none"}, "notes_on_the_results": {"notes": ["The plasma frequency is 4.13 eV along b, 2.00 along c and 1.19 along a, with a root mean square of 2.74. On their own k-mesh, these sums have 0.46 states per eV and atom at the Fermi level.", "The resistivity times λ is 13.8 × 10⁻¹⁶ Ω m² along b, 40.8 along c and 110 along a, with a harmonic mean of 28.3."]}, "run_times": {"this_property": ["r²SCAN single point with band energies, 5 runs (12 atoms, 144 k-points): from 15 s (bands at 54 k-points) to 59 s (bands at 320 k-points) on 16 vCPUs (Intel Xeon), summing to 3.0 min.", "BoltzTraP2, band interpolation and Boltzmann transport, 3 runs (12 atoms, 5 bands): from 2 s (54 irreducible k-points) to 4 s (320 irreducible k-points) on 4 vCPUs (AMD EPYC), summing to 9 s.", "Together these used 49 vCPU-minutes."]}}